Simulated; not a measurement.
{"formula": "MnTcO4Br", "space_group": "C2/m", "property": "relaxed structure and formation energy", "method": {"name": "r²SCAN+U (U = 1.7 eV on Mn)", "program": "dft", "known_error": "On oxides and halides with a U in our tests, it missed measured formation enthalpies by 0.03 eV per atom and volumes by 1% on average. Its competing phases and elements may have used any of our builds. Put on one zero, their energies agreed within 0.13 meV per atom in nine of ten, but about one magnetic run in fifty ended in another state."}, "notes": ["A learned potential took the relaxation's first steps, and DFT finished it. No distortion of lower symmetry was looked for, except any that an order of spins or orbitals brings, so the crystal may be unstable against one.", "The hull is built from a list of measured and predicted phases of these elements, in the same method. Most of those were relaxed by a learned potential and then loosely by DFT, which in a few left the potential's cell as it was.", "The energies of the metals with a U, and of O₂, F₂ and Cl₂, each have a shift that is fitted to measured formation enthalpies.", "The density takes Tc's mass number as 98.", "A label such as O1 counts that element's sites, in the structure's order.", "Our list of phases has no other structure of this formula, so none was compared.", "Technetium has no stable isotope, so this crystal is radioactive.", "Its gap is called direct or indirect in the zone of the magnetic cell, which is twice as large as the crystal's primitive cell and folds its bands.", "In our tests on oxides of divalent Mn or Ni, the gap in r²SCAN with a U was mostly too narrow, by up to 1.8 eV.", "r²SCAN+U can choose the wrong magnetic order, or give one to a crystal that really has none."], "values": {"formation_energy_eV_per_atom": -1.628, "energy_above_hull_meV_per_atom": 12, "band_gap_eV": 1.46, "gap_is_direct": false, "least_direct_gap_eV": 1.5, "density_g_per_cm3": 3.61, "volume_Å3_per_atom": 19.51, "magnetic_order": "antiferromagnetic", "kind_of_order_is_decided_in_this_method": true, "net_moment_μB_per_formula_unit": 0.0, "dimensions_of_bonding": 3, "is_polar": false, "nearest_neighbours_Å": {"Tc–O": 1.71, "Mn–O": 2.17, "Mn–Br": 2.59}, "neighbours": {"Mn": "4 O (1 at 2.17, 2 at 2.18 and 1 at 2.24 Å) and 2 Br at 2.59 and 2.60 Å [MnO₄Br₂ octahedron, angles 79 to 101°]", "Tc": "4 O (2 at 1.71 and 2 at 1.72 Å) [TcO₄ tetrahedron]", "O1": "1 Tc at 1.72 Å and 1 Mn at 2.24 Å (Tc–O–Mn 148°)", "O2": "1 Tc at 1.72 Å and 1 Mn at 2.17 Å (Tc–O–Mn 162°)", "O3": "1 Tc at 1.71 Å and 1 Mn at 2.18 Å (Tc–O–Mn 156°)", "Br": "2 Mn at 2.59 and 2.60 Å (90° apart)"}, "shortest_distances_of_other_pairs_Å": {"Mn–Mn": 3.67, "Mn–Tc": 3.8}, "lowest_mixture_of_other_formulas": [{"formula": "MnTc2O8", "space_group": "P-3m1", "share_of_atoms": 0.786, "formation_energy_eV_per_atom": -1.74, "structure_is_by_analogy": true}, {"formula": "MnBr2", "space_group": "R-3m", "share_of_atoms": 0.214, "formation_energy_eV_per_atom": -1.272, "structure_is_from": "the Materials Project"}], "energy_above_that_mixture_meV_per_atom": 12}, "structure": {"cell": {"a": 9.283, "b": 7.049, "c": 9.624, "beta": 119.86}, "sites": [["Mn", "4i", 0.1695, 0, 0.2086], ["Tc", "4i", 0.3662, 0, 0.663], ["O", "4i", 0.2221, 0, 0.4621], ["O", "4i", 0.4379, 0, 0.3145], ["O", "8j", 0.162, 0.3027, 0.2495], ["Br", "4i", 0.1519, 0, 0.9304]], "relaxed_in": "r²SCAN+U (U = 1.7 eV on Mn)", "before_relaxation": {"source": "a calculated one from the Alexandria database", "space_group": "C2/m", "cell": {"a": 9.642, "b": 7.187, "c": 9.594, "beta": 119.58}, "sites": [["Mn", "4i", 0.1726, 0, 0.2063], ["Tc", "4i", 0.3718, 0, 0.6695], ["O", "4i", 0.2368, 0, 0.464], ["O", "4i", 0.4339, 0, 0.2996], ["O", "8j", 0.1603, 0.3034, 0.2443], ["Br", "4i", 0.1384, 0, 0.9191]]}}, "notes_on_the_results": {"notes": ["Through its 4 O and 2 Br, Mn shares an edge with 1 Mn, and corners with 4 Tc. Through its 4 O, Tc shares corners with 4 Mn.", "The formation energy is relative to Mn's fitted energy, hcp Tc, O₂'s fitted energy and solid Br₂.", "Occupations of the d shells' natural orbitals, out of 1 for each spin, with U = 1.7 eV on Mn: Mn, majority 0.99 × 3, 0.98, 0.97 and minority 0.10, 0.07, 0.03 × 3."]}, "run_times": {"relaxation_and_ground_state": ["The learned potential PET-OMat, first guess at the structure, which DFT may not use (14 atoms): 9 s on 4 vCPUs (AMD EPYC).", "r²SCAN+U single point, 10 runs (spin-polarised): from 12 s (14 atoms, 30 k-points, light settings) to 37 s (28 atoms, 15 k-points, light settings) on 4 vCPUs (Intel Xeon), summing to 3.5 min.", "r²SCAN+U single point, 9 runs (spin-polarised): from 6 s (28 atoms, 16 k-points, light settings) to 82 s (28 atoms, 96 k-points) on 16 vCPUs, summing to 3.1 min.", "r²SCAN+U relaxation (14 atoms, 45 k-points, spin-polarised, 7 steps): 17 s on 16 vCPUs (Intel Xeon).", "r²SCAN+U single point with band energies, 3 runs (28 atoms, 96 k-points, spin-polarised): from 48 s (bands at 111 k-points) to 2.3 min (bands at 74 k-points) on 16 vCPUs, summing to 4.4 min.", "Together these used 2.3 vCPU-hours."]}}